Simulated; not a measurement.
{"formula": "Sr2Ga5Al3", "space_group": "P-4m2", "property": "relaxed structure and formation energy", "method": {"name": "r²SCAN", "program": "dft", "known_error": "On alloys and other crystals with few anions or none in our tests, it missed measured formation enthalpies by 0.05 eV per atom and volumes by 1.5% on average. Its competing phases and elements may have used any of our builds. Put on one zero, their energies agreed within 0.13 meV per atom in nine of ten, but about one magnetic run in fifty ended in another state."}, "notes": ["A learned potential took the relaxation's first steps, and DFT finished it. No distortion of lower symmetry was looked for, except any that an order of spins or orbitals brings, so the crystal may be unstable against one.", "The hull is built from a list of measured and predicted phases of these elements, in the same method. Most of those were relaxed by a learned potential and then loosely by DFT, which in a few left the potential's cell as it was.", "The states at the Fermi level are averaged over about 0.1 eV.", "A label such as Ga1 counts that element's sites, in the structure's order.", "The formation energy is relative to fcc Sr (ferromagnetic in r²SCAN, unlike the real metal; the moments lower that metal by about 8 meV per Sr atom), α-Ga and fcc Al."], "values": {"formation_energy_eV_per_atom": -0.397, "energy_above_hull_meV_per_atom": 48, "cohesive_energy_eV_per_atom": 3.25, "band_gap_eV": 0.0, "states_at_fermi_level_per_eV_per_atom": 0.2, "unenhanced_sommerfeld_coefficient_mJ_per_K2_per_mol_of_atoms": 0.46, "density_g_per_cm3": 4.69, "volume_Å3_per_atom": 21.42, "magnetic_order": "none", "dimensions_of_bonding": 3, "is_polar": false, "nearest_neighbours_Å": {"Ga–Al": 2.55, "Ga–Ga": 2.63, "Al–Al": 2.66, "Sr–Ga": 3.38}, "neighbours": {"Sr": "10 Ga (4 at 3.38, 4 at 3.46 and 2 at 3.56 Å) and 6 Al (4 at 3.41 and 2 at 3.56 Å)", "Ga1 and Ga2": "8 Ga (4 at 2.63 and 4 at 3.14 Å) and 4 Sr at 3.46 Å [distorted cuboctahedron]", "Ga3": "8 Al (4 at 2.66 and 4 at 3.14 Å) and 4 Sr at 3.56 Å [distorted cuboctahedron]", "Ga4": "1 Al at 2.55 Å, 4 Ga at 2.63 Å and 4 Sr at 3.38 Å", "Al1": "4 Al at 2.66 Å, 4 Ga at 3.14 Å and 4 Sr at 3.56 Å [distorted cuboctahedron]", "Al2": "3 Ga (1 at 2.55 and 2 at 2.66 Å), 2 Al at 2.66 Å and 4 Sr at 3.41 Å"}, "lowest_mixture_of_other_formulas": [{"formula": "SrGa2Al2", "space_group": "I4/mmm", "share_of_atoms": 0.75, "formation_energy_eV_per_atom": -0.433, "structure_is_from": "the Materials Project"}, {"formula": "SrGa4", "space_group": "I4/mmm", "share_of_atoms": 0.25, "formation_energy_eV_per_atom": -0.479, "structure_is_from": "the Materials Project"}], "energy_above_that_mixture_meV_per_atom": 48}, "structure": {"cell": {"a": 4.445, "c": 10.841}, "sites": [["Sr", "2g", 0, 0.5, 0.244], ["Ga", "1a", 0, 0, 0], ["Ga", "1b", 0.5, 0.5, 0], ["Ga", "1c", 0.5, 0.5, 0.5], ["Ga", "2g", 0, 0.5, 0.8697], ["Al", "1d", 0, 0, 0.5], ["Al", "2g", 0, 0.5, 0.6347]], "relaxed_in": "r²SCAN", "before_relaxation": {"source": "a calculated one from the Alexandria database", "space_group": "P-4m2", "cell": {"a": 4.459, "c": 11.019}, "sites": [["Sr", "2g", 0, 0.5, 0.247], ["Ga", "1a", 0, 0, 0], ["Ga", "1b", 0.5, 0.5, 0], ["Ga", "1c", 0.5, 0.5, 0.5], ["Ga", "2g", 0, 0.5, 0.8677], ["Al", "1d", 0, 0, 0.5], ["Al", "2g", 0, 0.5, 0.6337]]}}, "notes_on_the_results": {"notes": ["Another structure of this formula, one from Alexandria in space group Ibam, lies 22 meV per atom below the crystal. That structure has a formation energy of −0.418 eV per atom and 21.2 Å³ per atom, and is listed with 20 atoms in its primitive cell. On its own mesh of k-points, that structure's gap is zero in r²SCAN.", "No moments survive from a start with parallel spins.", "Its electrons could fill whole bands, but these overlap the next by at least 0.83 eV."]}, "run_times": {"relaxation_and_ground_state": ["The learned potential PET-MAD, first guess at the structure, which DFT may not use (10 atoms): 13 s on 4 vCPUs (AMD EPYC).", "r²SCAN single point, 4 runs (10 atoms): from 14 s (144 k-points, light settings) to 35 s (384 k-points) on 4 vCPUs (Intel Xeon), summing to 95 s.", "r²SCAN relaxation (10 atoms, 196 k-points, 6 steps): 10 s on 16 vCPUs (AMD EPYC).", "r²SCAN single point with band energies (10 atoms, 200 k-points, bands at 121 k-points): 13 s on 16 vCPUs (AMD EPYC).", "Together these used 13 vCPU-minutes."]}}